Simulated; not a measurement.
{"formula": "C32H28Cl2CuN4", "space_group": "P-1", "property": "band gap", "method": {"name": "HSE06, without phonons or spin–orbit coupling", "program": "dft", "known_error": "In our tests on 44 magnetic insulators of 3d metals, HSE06 missed the measured gap, mostly an edge of absorption, by 0.7 eV on average, and was usually too wide."}, "notes": ["The least direct gap is taken within one spin.", "Excitations within a partly filled d shell can absorb light far below this gap.", "Coordinates of k are in the reciprocal axes of the conventional cell.", "The remaining notes are on the crystal's structure and ground state.", "r²SCAN binds monovalent Cu in halides too weakly against divalent Cu and the metal, by 0.3 to 0.5 eV for each Cu atom in our tests against measurement. So it makes the real CuCl, CuBr and CuI unstable, and halides with less Cu too stable.", "r²SCAN+rVV10 can choose the wrong magnetic order, or give one to a crystal that really has none."], "caution": "The crystal's structure or ground state is in some doubt; see the notes after the results.", "values": {"band_gap_eV": 3.04, "gap_type": "between opposite spins", "valence_top_at": "zone-boundary point k = (0.5, 0, 0)", "conduction_bottom_at": "zone-boundary point k = (0.5, −0.5, 0.5)", "least_direct_gap_eV": 3.05, "least_direct_gap_at": "zone-boundary point k = (0.5, 0, 0)", "sizes_of_the_largest_moments_within_atomic_spheres_μB": {"Cu": 0.66}}, "structure": {"cell": {"a": 5.901, "b": 7.276, "c": 15.465, "alpha": 101.86, "beta": 96.67, "gamma": 93.99}, "sites": [["N", "2i", 0.1992, 0.2005, 0.0838], ["N", "2i", 0.4864, 0.4185, 0.1346], ["H", "2i", 0.016, 0.9128, 0.5755], ["H", "2i", 0.1103, 0.6557, 0.2931], ["H", "2i", 0.1478, 0.3831, 0.5288], ["H", "2i", 0.1739, 0.4804, 0.8141], ["H", "2i", 0.198, 0.8381, 0.448], ["H", "2i", 0.2573, 0.2328, 0.3427], ["H", "2i", 0.2467, 0.8799, 0.8893], ["H", "2i", 0.2466, 0.4988, 0.9295], ["H", "2i", 0.2383, 0.5705, 0.6824], ["H", "2i", 0.343, 0.3126, 0.8517], ["H", "2i", 0.4051, 0.0443, 0.6511], ["H", "2i", 0.442, 0.2684, -0.0007], ["H", "2i", 0.433, 0.1794, 0.4622], ["H", "2i", 0.5191, 0.0265, 0.8084], ["Cu", "1a", 0, 0, 0], ["C", "2i", 0.0242, 0.1879, 0.2213], ["C", "2i", 0.0676, 0.9046, 0.6442], ["C", "2i", 0.0863, 0.1779, 0.3104], ["C", "2i", 0.1889, 0.2694, 0.173], ["C", "2i", 0.1949, 0.888, 0.8205], ["C", "2i", 0.2715, 0.6455, 0.3325], ["C", "2i", 0.2859, 0.9782, 0.6863], ["C", "2i", 0.3074, 0.4599, 0.8651], ["C", "2i", 0.3099, 0.3729, 0.5677], ["C", "2i", 0.3219, 0.7488, 0.4196], ["C", "2i", 0.3495, 0.9691, 0.7747], ["C", "2i", 0.3676, 0.4093, 0.2054], ["C", "2i", 0.3599, 0.4778, 0.6546], ["C", "2i", 0.3791, 0.2923, 0.0631], ["C", "2i", 0.4296, 0.5293, 0.2947], ["C", "2i", 0.4694, 0.2601, 0.5302], ["Cl", "2i", 0.1595, 0.7777, 0.0683]], "relaxed_in": "r²SCAN+rVV10", "starting_structure": "a measured one from the Crystallography Open Database"}, "ground_state": {"method": "r²SCAN+rVV10", "program": "dft", "energy_above_hull_meV_per_atom": 186, "band_gap_eV": 1.53, "magnetic_order": "ferromagnetic", "kind_of_order_is_decided_in_this_method": false}, "notes_on_the_results": {"notes": ["The valence top is in the majority spin, and the conduction bottom in the other.", "The remaining notes are on the crystal's structure and ground state.", "The magnetic order is undecided, since the lowest states are too close to rank with confidence."]}, "run_times": {"this_property": ["HSE06 single point with band energies (67 atoms, 12 k-points, bands at 7 k-points, spin-polarised): 55 s on 32 vCPUs (AMD EPYC)."]}}